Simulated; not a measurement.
{"formula": "Cs2MnI2Br4", "space_group": "I4/mmm", "property": "band gap", "method": {"name": "HSE06, without phonons or spin–orbit coupling", "program": "dft", "known_error": "In our tests on 44 magnetic insulators of 3d metals, HSE06 missed the measured gap, mostly an edge of absorption, by 0.7 eV on average, and was usually too wide."}, "notes": ["The least direct gap is taken within one spin.", "Spin–orbit coupling, which is left out, may narrow this gap.", "In our tests on 207 iodides, it took 0.2 eV off the gap in the median, and up to 0.5.", "HSE06 can hold up moments and open a false gap in a compound that is really a metal, as many with one d electron or a mixed valence are.", "HSE06 with spin–orbit coupling isn't set up here for magnets.", "Coordinates of k are in the reciprocal axes of the conventional cell.", "The remaining notes are on the crystal's structure and ground state.", "r²SCAN+U+rVV10 can choose the wrong magnetic order, or give one to a crystal that really has none."], "caution": "The crystal's structure or ground state is in some doubt; see the notes after the results.", "structure": {"cell": {"a": 8.299, "c": 9.237}, "sites": [["Cs", "4d", 0, 0.5, 0.25], ["Mn", "2a", 0, 0, 0], ["I", "4e", 0, 0, 0.3234], ["Br", "8h", 0.2097, 0.2097, 0]], "relaxed_in": "r²SCAN+U+rVV10 (U = 1.7 eV on Mn)", "starting_structure": "a calculated one from the Alexandria database"}, "values": {"band_gap_eV": 0.61, "gap_type": "between opposite spins", "valence_top_at": "Γ", "conduction_bottom_at": "zone-boundary point k = (0, 0, 1)", "least_direct_gap_eV": 0.94, "least_direct_gap_at": "zone-boundary point k = (0.5, 0.5, 0)", "band_gap_with_spin_orbit_eV": null, "sizes_of_the_largest_moments_within_atomic_spheres_μB": {"Mn": 3.87, "I": 0.27}}, "ground_state": {"method": "r²SCAN+U+rVV10", "program": "dft", "energy_above_hull_meV_per_atom": 109, "band_gap_eV": 0.17, "band_gap_with_spin_orbit_eV": 0.0, "magnetic_order": "ferromagnetic"}, "notes_on_the_results": {"notes": ["The valence top is in the minority spin, and the conduction bottom in the other.", "The remaining notes are on the crystal's structure and ground state.", "The crystal's relaxation moved far from the starting structure."]}, "run_times": {"this_property": ["HSE06 single point with band energies, 3 runs (9 atoms, 3×3×3 k-mesh, spin-polarised): from 32 s (bands at 5 k-points) to 39 s (bands at 4 k-points) on 16 vCPUs (Intel Xeon), summing to 1.7 min.", "PBEsol+U single point, 2 runs (9 atoms, 2×2×2 k-mesh, spin-polarised): 6 to 7 s each on 4 vCPUs (Intel Xeon).", "PBEsol+U search for the lowest filling of the orbitals (9 atoms, 2×2×2 k-mesh, spin-polarised, light settings): 8 s on 4 vCPUs (Intel Xeon).", "Together these used 29 vCPU-minutes."]}}